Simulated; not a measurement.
{"series": "A film of wurtzite AlN (0001), 8 cation planes thick, at the polar bulk's lattice, between two like electrodes, with 2/3 N added for each outermost cation at the top face", "what_changes": "both electrodes", "about": "These values are gathered from the members' own records, and the series may have further members that aren't given here. A pair of members is compared in the methods that have both. The methods disagree on it if two put it in opposite orders, each by more than any stated margin, and it's otherwise too close to tell if one is within that margin. Signs are counted likewise. A percentage is null where the mean size is within the margin. Agreement between methods doesn't show that they're right.", "quantities": [{"quantity": "the electron barrier at the top electrode, with the polarisation pointing towards it, with HSE06's band edges, in eV", "methods_and_checks": ["Each is a shorted, periodic stack at 0 K, relaxed in r²SCAN+rVV10 in VASP from one domain, with interfaces that the learned potential PET-MAD proposed. The other methods are single points on that structure. The electrodes are strained onto the film, by amounts and in cells that can differ between members. An alloy is one ordered arrangement. A stack with an electrode of pure Fe, Co or Ni has collinear spin, and any other has no spin, even if it's magnetic. A barrier is the distance from the Fermi level to the film's band edge, extrapolated to its outermost cations along the straight line of the electrostatic potential at its middle's atoms, whose slope is the field. In a polar (001) fluorite that line is fitted with a tail from each face, which falls to 31% a plane, so its field is the one that the middle would have without the faces' distortions. The values with HSE06's edges are r²SCAN+rVV10's, moved by HSE06's shift of the edge in the film's bulk, so for one bulk their changes are r²SCAN+rVV10's own. These ideal interfaces miss our marks against measured ones, which are rough, oxidised and full of defects. Our 52 barriers with HSE06's edges are a mean of 0.6 eV (28%) off, counting three that we couldn't calculate as wholly wrong, and their changes between electrodes 0.47 eV (94%), with 71% of signs right. In GaN the Fermi level always came out too near the valence band, by up to 1.2 eV. In our own tests, HSE06 in the whole stack differed from its edges alone by a mean of 0.15 eV, and by up to 0.7 (25%). An electrode twice as thick moved two stacks' barriers by up to 0.07 eV (3%), and Quantum ESPRESSO matched VASP's PBEsol barriers to a mean of 0.01 eV (under 1%). Faces of nearly the same energy can have very different barriers, and the search can miss a lower one. Between HfO₂, Hf₀.₅Zr₀.₅O₂ and ZrO₂ on one electrode, beyond the usual shift between those films, 30% of the barriers differed by over 0.25 eV (14% of their mean), and the worst by 2.5 eV, which can reverse the change on switching. So such a difference may come from the face that was found, and not from the film or electrode."], "members": [{"member": "Pt(111)", "note": "Its cell has 25 Å², with an electrode strained by up to 3%. It has doubts on a distorted electrode and the k-mesh.", "HSE06's edges on r²SCAN+rVV10's line-up": 3.37}, {"member": "Ru(0001)", "note": "Its cell has 25 Å², with an electrode strained by up to 1%. It has doubts on the k-mesh.", "HSE06's edges on r²SCAN+rVV10's line-up": 3.1}, {"member": "Ti-ended TiN(111)", "note": "Its cell has 25 Å², with an electrode strained by up to 4%. The film is reconstructed at the face that the polarisation points towards, which can move a barrier by several tenths of an eV. It has doubts on a distorted electrode and spin.", "HSE06's edges on r²SCAN+rVV10's line-up": 3.05}]}, {"quantity": "the electron barrier at the top electrode, with the polarisation pointing towards it, in eV", "methods_and_checks": ["Each is a shorted, periodic stack at 0 K, relaxed in r²SCAN+rVV10 in VASP from one domain, with interfaces that the learned potential PET-MAD proposed. The other methods are single points on that structure. The electrodes are strained onto the film, by amounts and in cells that can differ between members. An alloy is one ordered arrangement. A stack with an electrode of pure Fe, Co or Ni has collinear spin, and any other has no spin, even if it's magnetic. A barrier is the distance from the Fermi level to the film's band edge, extrapolated to its outermost cations along the straight line of the electrostatic potential at its middle's atoms, whose slope is the field. In a polar (001) fluorite that line is fitted with a tail from each face, which falls to 31% a plane, so its field is the one that the middle would have without the faces' distortions. These ideal interfaces miss our marks against measured ones, which are rough, oxidised and full of defects. Our 52 barriers with HSE06's edges are a mean of 0.6 eV (28%) off, counting three that we couldn't calculate as wholly wrong, and their changes between electrodes 0.47 eV (94%), with 71% of signs right. In GaN the Fermi level always came out too near the valence band, by up to 1.2 eV. In our own tests, HSE06 in the whole stack differed from its edges alone by a mean of 0.15 eV, and by up to 0.7 (25%). An electrode twice as thick moved two stacks' barriers by up to 0.07 eV (3%), and Quantum ESPRESSO matched VASP's PBEsol barriers to a mean of 0.01 eV (under 1%). Faces of nearly the same energy can have very different barriers, and the search can miss a lower one. Between HfO₂, Hf₀.₅Zr₀.₅O₂ and ZrO₂ on one electrode, beyond the usual shift between those films, 30% of the barriers differed by over 0.25 eV (14% of their mean), and the worst by 2.5 eV, which can reverse the change on switching. So such a difference may come from the face that was found, and not from the film or electrode."], "members": [{"member": "Pt(111)", "note": "Its cell has 25 Å², with an electrode strained by up to 3%. It has doubts on a distorted electrode and the k-mesh.", "r²SCAN+rVV10": 3.27, "PBEsol": 2.79, "LDA": 2.89, "RPBE": 2.85, "TASK": 4.15}, {"member": "Ru(0001)", "note": "Its cell has 25 Å², with an electrode strained by up to 1%. It has doubts on the k-mesh.", "r²SCAN+rVV10": 3.01, "PBEsol": 2.54, "LDA": 2.63, "RPBE": 2.61, "TASK": 3.84}, {"member": "Ti-ended TiN(111)", "note": "Its cell has 25 Å², with an electrode strained by up to 4%. The film is reconstructed at the face that the polarisation points towards, which can move a barrier by several tenths of an eV. It has doubts on a distorted electrode and spin.", "r²SCAN+rVV10": 2.96, "PBEsol": 2.57, "LDA": 2.69, "RPBE": 2.63, "TASK": 3.7}], "agreement": {"margin": 0.05, "all methods": {"on_each_member's_sign": {"agree": 3, "disagree": 0}, "on_each_pair's_order": {"agree": 2, "disagree": 1}}, "PBEsol against r²SCAN+rVV10": {"on_each_member's_sign": {"agree": 3, "disagree": 0}, "on_each_pair's_order": {"agree": 2, "disagree": 0, "too_close_to_tell": 1}, "mean_difference": -0.447, "mean_absolute_difference_as_percent_of_the_mean_size": 14.5, "mean_absolute_difference_in_changes_between_members_as_percent_of_their_mean_size": 29.0}, "LDA against r²SCAN+rVV10": {"on_each_member's_sign": {"agree": 3, "disagree": 0}, "on_each_pair's_order": {"agree": 2, "disagree": 0, "too_close_to_tell": 1}, "mean_difference": -0.343, "mean_absolute_difference_as_percent_of_the_mean_size": 11.1, "mean_absolute_difference_in_changes_between_members_as_percent_of_their_mean_size": 35.5}, "RPBE against r²SCAN+rVV10": {"on_each_member's_sign": {"agree": 3, "disagree": 0}, "on_each_pair's_order": {"agree": 2, "disagree": 0, "too_close_to_tell": 1}, "mean_difference": -0.383, "mean_absolute_difference_as_percent_of_the_mean_size": 12.4, "mean_absolute_difference_in_changes_between_members_as_percent_of_their_mean_size": 29.0}, "TASK against r²SCAN+rVV10": {"on_each_member's_sign": {"agree": 3, "disagree": 0}, "on_each_pair's_order": {"agree": 2, "disagree": 0, "too_close_to_tell": 1}, "mean_difference": 0.817, "mean_absolute_difference_as_percent_of_the_mean_size": 26.5, "mean_absolute_difference_in_changes_between_members_as_percent_of_their_mean_size": 45.2}}}, {"quantity": "the electron barrier at the top electrode, with the polarisation pointing away from it, with HSE06's band edges, in eV", "methods_and_checks": ["Each is a shorted, periodic stack at 0 K, relaxed in r²SCAN+rVV10 in VASP from one domain, with interfaces that the learned potential PET-MAD proposed. The other methods are single points on that structure. The electrodes are strained onto the film, by amounts and in cells that can differ between members. An alloy is one ordered arrangement. A stack with an electrode of pure Fe, Co or Ni has collinear spin, and any other has no spin, even if it's magnetic. A barrier is the distance from the Fermi level to the film's band edge, extrapolated to its outermost cations along the straight line of the electrostatic potential at its middle's atoms, whose slope is the field. In a polar (001) fluorite that line is fitted with a tail from each face, which falls to 31% a plane, so its field is the one that the middle would have without the faces' distortions. The values with HSE06's edges are r²SCAN+rVV10's, moved by HSE06's shift of the edge in the film's bulk, so for one bulk their changes are r²SCAN+rVV10's own. These ideal interfaces miss our marks against measured ones, which are rough, oxidised and full of defects. Our 52 barriers with HSE06's edges are a mean of 0.6 eV (28%) off, counting three that we couldn't calculate as wholly wrong, and their changes between electrodes 0.47 eV (94%), with 71% of signs right. In GaN the Fermi level always came out too near the valence band, by up to 1.2 eV. In our own tests, HSE06 in the whole stack differed from its edges alone by a mean of 0.15 eV, and by up to 0.7 (25%). An electrode twice as thick moved two stacks' barriers by up to 0.07 eV (3%), and Quantum ESPRESSO matched VASP's PBEsol barriers to a mean of 0.01 eV (under 1%). Faces of nearly the same energy can have very different barriers, and the search can miss a lower one. Between HfO₂, Hf₀.₅Zr₀.₅O₂ and ZrO₂ on one electrode, beyond the usual shift between those films, 30% of the barriers differed by over 0.25 eV (14% of their mean), and the worst by 2.5 eV, which can reverse the change on switching. So such a difference may come from the face that was found, and not from the film or electrode."], "members": [{"member": "Pt(111)", "note": "Its cell has 25 Å², with an electrode strained by up to 3%. It has doubts on a distorted electrode and the k-mesh.", "HSE06's edges on r²SCAN+rVV10's line-up": 3.84}, {"member": "Ru(0001)", "note": "Its cell has 25 Å², with an electrode strained by up to 1%. It has doubts on the k-mesh.", "HSE06's edges on r²SCAN+rVV10's line-up": 1.92}, {"member": "Ti-ended TiN(111)", "note": "Its cell has 25 Å², with an electrode strained by up to 4%. The film is reconstructed at the face that the polarisation points towards, which can move a barrier by several tenths of an eV. It has doubts on a distorted electrode and spin.", "HSE06's edges on r²SCAN+rVV10's line-up": 3.23}]}, {"quantity": "the electron barrier at the top electrode, with the polarisation pointing away from it, in eV", "methods_and_checks": ["Each is a shorted, periodic stack at 0 K, relaxed in r²SCAN+rVV10 in VASP from one domain, with interfaces that the learned potential PET-MAD proposed. The other methods are single points on that structure. The electrodes are strained onto the film, by amounts and in cells that can differ between members. An alloy is one ordered arrangement. A stack with an electrode of pure Fe, Co or Ni has collinear spin, and any other has no spin, even if it's magnetic. A barrier is the distance from the Fermi level to the film's band edge, extrapolated to its outermost cations along the straight line of the electrostatic potential at its middle's atoms, whose slope is the field. In a polar (001) fluorite that line is fitted with a tail from each face, which falls to 31% a plane, so its field is the one that the middle would have without the faces' distortions. These ideal interfaces miss our marks against measured ones, which are rough, oxidised and full of defects. Our 52 barriers with HSE06's edges are a mean of 0.6 eV (28%) off, counting three that we couldn't calculate as wholly wrong, and their changes between electrodes 0.47 eV (94%), with 71% of signs right. In GaN the Fermi level always came out too near the valence band, by up to 1.2 eV. In our own tests, HSE06 in the whole stack differed from its edges alone by a mean of 0.15 eV, and by up to 0.7 (25%). An electrode twice as thick moved two stacks' barriers by up to 0.07 eV (3%), and Quantum ESPRESSO matched VASP's PBEsol barriers to a mean of 0.01 eV (under 1%). Faces of nearly the same energy can have very different barriers, and the search can miss a lower one. Between HfO₂, Hf₀.₅Zr₀.₅O₂ and ZrO₂ on one electrode, beyond the usual shift between those films, 30% of the barriers differed by over 0.25 eV (14% of their mean), and the worst by 2.5 eV, which can reverse the change on switching. So such a difference may come from the face that was found, and not from the film or electrode."], "members": [{"member": "Pt(111)", "note": "Its cell has 25 Å², with an electrode strained by up to 3%. It has doubts on a distorted electrode and the k-mesh.", "r²SCAN+rVV10": 3.75, "PBEsol": 3.28, "LDA": 3.37, "RPBE": 3.36, "TASK": 4.67}, {"member": "Ru(0001)", "note": "Its cell has 25 Å², with an electrode strained by up to 1%. It has doubts on the k-mesh.", "r²SCAN+rVV10": 1.83, "PBEsol": 1.38, "LDA": 1.49, "RPBE": 1.46, "TASK": 2.57}, {"member": "Ti-ended TiN(111)", "note": "Its cell has 25 Å², with an electrode strained by up to 4%. The film is reconstructed at the face that the polarisation points towards, which can move a barrier by several tenths of an eV. It has doubts on a distorted electrode and spin.", "r²SCAN+rVV10": 3.14, "PBEsol": 2.68, "LDA": 2.8, "RPBE": 2.75, "TASK": 3.93}], "agreement": {"margin": 0.05, "all methods": {"on_each_member's_sign": {"agree": 3, "disagree": 0}, "on_each_pair's_order": {"agree": 3, "disagree": 0}}, "PBEsol against r²SCAN+rVV10": {"on_each_member's_sign": {"agree": 3, "disagree": 0}, "on_each_pair's_order": {"agree": 3, "disagree": 0}, "mean_difference": -0.46, "mean_absolute_difference_as_percent_of_the_mean_size": 15.8, "mean_absolute_difference_in_changes_between_members_as_percent_of_their_mean_size": 1.0}, "LDA against r²SCAN+rVV10": {"on_each_member's_sign": {"agree": 3, "disagree": 0}, "on_each_pair's_order": {"agree": 3, "disagree": 0}, "mean_difference": -0.353, "mean_absolute_difference_as_percent_of_the_mean_size": 12.2, "mean_absolute_difference_in_changes_between_members_as_percent_of_their_mean_size": 2.1}, "RPBE against r²SCAN+rVV10": {"on_each_member's_sign": {"agree": 3, "disagree": 0}, "on_each_pair's_order": {"agree": 3, "disagree": 0}, "mean_difference": -0.383, "mean_absolute_difference_as_percent_of_the_mean_size": 13.2, "mean_absolute_difference_in_changes_between_members_as_percent_of_their_mean_size": 1.0}, "TASK against r²SCAN+rVV10": {"on_each_member's_sign": {"agree": 3, "disagree": 0}, "on_each_pair's_order": {"agree": 3, "disagree": 0}, "mean_difference": 0.817, "mean_absolute_difference_as_percent_of_the_mean_size": 28.1, "mean_absolute_difference_in_changes_between_members_as_percent_of_their_mean_size": 9.4}}}, {"quantity": "the upward polarisation in the film's middle, as a share of the bulk's at the same strain, after relaxing from the upward state", "methods_and_checks": ["Each is a shorted, periodic stack at 0 K, relaxed in r²SCAN+rVV10 in VASP from one domain, with interfaces that the learned potential PET-MAD proposed. The other methods are single points on that structure. The electrodes are strained onto the film, by amounts and in cells that can differ between members. An alloy is one ordered arrangement. A stack with an electrode of pure Fe, Co or Ni has collinear spin, and any other has no spin, even if it's magnetic. The barriers' changes on switching also miss our mark. Eight are a mean of 0.7 eV (130%) from measured ones, which is worse than guessing no change. SrRuO₃'s screening length on BaTiO₃ is 2.1 and 3.4 times two measured ones. An electrode twice as thick moved two stacks' changes by 0.05 eV (14 and 10%). Faces of nearly the same energy can have very different barriers, and the search can miss a lower one. Between HfO₂, Hf₀.₅Zr₀.₅O₂ and ZrO₂ on one electrode, beyond the usual shift between those films, 30% of the barriers differed by over 0.25 eV (14% of their mean), and the worst by 2.5 eV, which can reverse the change on switching. So such a difference may come from the face that was found, and not from the film or electrode."], "members": [{"member": "Pt(111)", "note": "Its cell has 25 Å², with an electrode strained by up to 3%. It has doubts on a distorted electrode and the k-mesh.", "r²SCAN+rVV10": 1.0}, {"member": "Ru(0001)", "note": "Its cell has 25 Å², with an electrode strained by up to 1%. It has doubts on the k-mesh.", "r²SCAN+rVV10": 1.0}, {"member": "Ti-ended TiN(111)", "note": "Its cell has 25 Å², with an electrode strained by up to 4%. The film is reconstructed at the face that the polarisation points towards, which can move a barrier by several tenths of an eV. It has doubts on a distorted electrode and spin.", "r²SCAN+rVV10": 1.02}]}, {"quantity": "the downward polarisation in the film's middle, as a share of the bulk's at the same strain, after relaxing from the downward state", "methods_and_checks": ["Each is a shorted, periodic stack at 0 K, relaxed in r²SCAN+rVV10 in VASP from one domain, with interfaces that the learned potential PET-MAD proposed. The other methods are single points on that structure. The electrodes are strained onto the film, by amounts and in cells that can differ between members. An alloy is one ordered arrangement. A stack with an electrode of pure Fe, Co or Ni has collinear spin, and any other has no spin, even if it's magnetic. The barriers' changes on switching also miss our mark. Eight are a mean of 0.7 eV (130%) from measured ones, which is worse than guessing no change. SrRuO₃'s screening length on BaTiO₃ is 2.1 and 3.4 times two measured ones. An electrode twice as thick moved two stacks' changes by 0.05 eV (14 and 10%). Faces of nearly the same energy can have very different barriers, and the search can miss a lower one. Between HfO₂, Hf₀.₅Zr₀.₅O₂ and ZrO₂ on one electrode, beyond the usual shift between those films, 30% of the barriers differed by over 0.25 eV (14% of their mean), and the worst by 2.5 eV, which can reverse the change on switching. So such a difference may come from the face that was found, and not from the film or electrode."], "members": [{"member": "Pt(111)", "note": "Its cell has 25 Å², with an electrode strained by up to 3%. It has doubts on a distorted electrode and the k-mesh.", "r²SCAN+rVV10": 0.99}, {"member": "Ru(0001)", "note": "Its cell has 25 Å², with an electrode strained by up to 1%. It has doubts on the k-mesh.", "r²SCAN+rVV10": 1.03}, {"member": "Ti-ended TiN(111)", "note": "Its cell has 25 Å², with an electrode strained by up to 4%. The film is reconstructed at the face that the polarisation points towards, which can move a barrier by several tenths of an eV. It has doubts on a distorted electrode and spin.", "r²SCAN+rVV10": 0.99}]}, {"quantity": "the top electrode's electron barrier with the polarisation pointing away from it, less that with it pointing towards it, in eV", "methods_and_checks": ["Each is a shorted, periodic stack at 0 K, relaxed in r²SCAN+rVV10 in VASP from one domain, with interfaces that the learned potential PET-MAD proposed. The other methods are single points on that structure. The electrodes are strained onto the film, by amounts and in cells that can differ between members. An alloy is one ordered arrangement. A stack with an electrode of pure Fe, Co or Ni has collinear spin, and any other has no spin, even if it's magnetic. A barrier is the distance from the Fermi level to the film's band edge, extrapolated to its outermost cations along the straight line of the electrostatic potential at its middle's atoms, whose slope is the field. In a polar (001) fluorite that line is fitted with a tail from each face, which falls to 31% a plane, so its field is the one that the middle would have without the faces' distortions. A cubic electrode on a perovskite starts from one registry in both polarities, and otherwise each polarity has its own lowest interfaces. A change in their bonding can outweigh the imperfect screening, and reverse the sign. The barriers' changes on switching also miss our mark. Eight are a mean of 0.7 eV (130%) from measured ones, which is worse than guessing no change. SrRuO₃'s screening length on BaTiO₃ is 2.1 and 3.4 times two measured ones. An electrode twice as thick moved two stacks' changes by 0.05 eV (14 and 10%). Faces of nearly the same energy can have very different barriers, and the search can miss a lower one. Between HfO₂, Hf₀.₅Zr₀.₅O₂ and ZrO₂ on one electrode, beyond the usual shift between those films, 30% of the barriers differed by over 0.25 eV (14% of their mean), and the worst by 2.5 eV, which can reverse the change on switching. So such a difference may come from the face that was found, and not from the film or electrode."], "members": [{"member": "Pt(111)", "note": "Its cell has 25 Å², with an electrode strained by up to 3%. It has doubts on a distorted electrode and the k-mesh.", "r²SCAN+rVV10": 0.48, "PBEsol": 0.49, "LDA": 0.48, "RPBE": 0.52, "TASK": 0.52}, {"member": "Ru(0001)", "note": "Its cell has 25 Å², with an electrode strained by up to 1%. It has doubts on the k-mesh.", "r²SCAN+rVV10": -1.18, "PBEsol": -1.16, "LDA": -1.15, "RPBE": -1.15, "TASK": -1.27}, {"member": "Ti-ended TiN(111)", "note": "Its cell has 25 Å², with an electrode strained by up to 4%. The film is reconstructed at the face that the polarisation points towards, which can move a barrier by several tenths of an eV. It has doubts on a distorted electrode and spin.", "r²SCAN+rVV10": 0.19, "PBEsol": 0.11, "LDA": 0.11, "RPBE": 0.12, "TASK": 0.24}], "agreement": {"margin": 0.05, "all methods": {"on_each_member's_sign": {"agree": 3, "disagree": 0}, "on_each_pair's_order": {"agree": 3, "disagree": 0}}, "PBEsol against r²SCAN+rVV10": {"on_each_member's_sign": {"agree": 3, "disagree": 0}, "on_each_pair's_order": {"agree": 3, "disagree": 0}, "mean_difference": -0.0167, "mean_absolute_difference_as_percent_of_the_mean_size": 5.9, "mean_absolute_difference_in_changes_between_members_as_percent_of_their_mean_size": 6.0}, "LDA against r²SCAN+rVV10": {"on_each_member's_sign": {"agree": 3, "disagree": 0}, "on_each_pair's_order": {"agree": 3, "disagree": 0}, "mean_difference": -0.0167, "mean_absolute_difference_as_percent_of_the_mean_size": 5.9, "mean_absolute_difference_in_changes_between_members_as_percent_of_their_mean_size": 6.6}, "RPBE against r²SCAN+rVV10": {"on_each_member's_sign": {"agree": 3, "disagree": 0}, "on_each_pair's_order": {"agree": 3, "disagree": 0}, "mean_difference": 0.0, "mean_absolute_difference_as_percent_of_the_mean_size": 7.6, "mean_absolute_difference_in_changes_between_members_as_percent_of_their_mean_size": 6.6}, "TASK against r²SCAN+rVV10": {"on_each_member's_sign": {"agree": 3, "disagree": 0}, "on_each_pair's_order": {"agree": 3, "disagree": 0}, "mean_difference": 0.0, "mean_absolute_difference_as_percent_of_the_mean_size": 9.7, "mean_absolute_difference_in_changes_between_members_as_percent_of_their_mean_size": 8.4}}}, {"quantity": "the top electrode's effective screening length, in Å", "methods_and_checks": ["Each is a shorted, periodic stack at 0 K, relaxed in r²SCAN+rVV10 in VASP from one domain, with interfaces that the learned potential PET-MAD proposed. The other methods are single points on that structure. The electrodes are strained onto the film, by amounts and in cells that can differ between members. An alloy is one ordered arrangement. A stack with an electrode of pure Fe, Co or Ni has collinear spin, and any other has no spin, even if it's magnetic. A barrier is the distance from the Fermi level to the film's band edge, extrapolated to its outermost cations along the straight line of the electrostatic potential at its middle's atoms, whose slope is the field. In a polar (001) fluorite that line is fitted with a tail from each face, which falls to 31% a plane, so its field is the one that the middle would have without the faces' distortions. The effective screening length is ε₀ times the barrier's change on switching, over the displacement field's. A cubic electrode on a perovskite starts from one registry in both polarities, and otherwise each polarity has its own lowest interfaces. A change in their bonding can outweigh the imperfect screening, and reverse the sign. The barriers' changes on switching also miss our mark. Eight are a mean of 0.7 eV (130%) from measured ones, which is worse than guessing no change. SrRuO₃'s screening length on BaTiO₃ is 2.1 and 3.4 times two measured ones. An electrode twice as thick moved two stacks' changes by 0.05 eV (14 and 10%). Faces of nearly the same energy can have very different barriers, and the search can miss a lower one. Between HfO₂, Hf₀.₅Zr₀.₅O₂ and ZrO₂ on one electrode, beyond the usual shift between those films, 30% of the barriers differed by over 0.25 eV (14% of their mean), and the worst by 2.5 eV, which can reverse the change on switching. So such a difference may come from the face that was found, and not from the film or electrode."], "members": [{"member": "Pt(111)", "note": "Its cell has 25 Å², with an electrode strained by up to 3%. It has doubts on a distorted electrode and the k-mesh.", "r²SCAN+rVV10": 0.016}, {"member": "Ru(0001)", "note": "Its cell has 25 Å², with an electrode strained by up to 1%. It has doubts on the k-mesh.", "r²SCAN+rVV10": -0.038}, {"member": "Ti-ended TiN(111)", "note": "Its cell has 25 Å², with an electrode strained by up to 4%. The film is reconstructed at the face that the polarisation points towards, which can move a barrier by several tenths of an eV. It has doubts on a distorted electrode and spin.", "r²SCAN+rVV10": 0.006}]}, {"quantity": "the built-in voltage, as the top's electron barrier less the bottom's at no displacement field, in V", "methods_and_checks": ["Each is a shorted, periodic stack at 0 K, relaxed in r²SCAN+rVV10 in VASP from one domain, with interfaces that the learned potential PET-MAD proposed. The other methods are single points on that structure. The electrodes are strained onto the film, by amounts and in cells that can differ between members. An alloy is one ordered arrangement. A stack with an electrode of pure Fe, Co or Ni has collinear spin, and any other has no spin, even if it's magnetic. A barrier is the distance from the Fermi level to the film's band edge, extrapolated to its outermost cations along the straight line of the electrostatic potential at its middle's atoms, whose slope is the field. In a polar (001) fluorite that line is fitted with a tail from each face, which falls to 31% a plane, so its field is the one that the middle would have without the faces' distortions. The four built-in voltages that we checked against measurements were a mean of 1.3 V (about 190%) off, and two had the wrong sign. Faces of nearly the same energy can have very different barriers, and the search can miss a lower one. Between HfO₂, Hf₀.₅Zr₀.₅O₂ and ZrO₂ on one electrode, beyond the usual shift between those films, 30% of the barriers differed by over 0.25 eV (14% of their mean), and the worst by 2.5 eV, which can reverse the change on switching. So such a difference may come from the face that was found, and not from the film or electrode."], "members": [{"member": "Pt(111)", "note": "Its cell has 25 Å², with an electrode strained by up to 3%. It has doubts on a distorted electrode and the k-mesh.", "r²SCAN+rVV10": 0.01, "PBEsol": 0.05, "LDA": 0.05, "RPBE": 0.05, "TASK": 0.0}, {"member": "Ru(0001)", "note": "Its cell has 25 Å², with an electrode strained by up to 1%. It has doubts on the k-mesh.", "r²SCAN+rVV10": -0.69, "PBEsol": -0.64, "LDA": -0.64, "RPBE": -0.65, "TASK": -0.73}, {"member": "Ti-ended TiN(111)", "note": "Its cell has 25 Å², with an electrode strained by up to 4%. The film is reconstructed at the face that the polarisation points towards, which can move a barrier by several tenths of an eV. It has doubts on a distorted electrode and spin.", "r²SCAN+rVV10": 0.72, "PBEsol": 0.66, "LDA": 0.67, "RPBE": 0.66, "TASK": 0.78}], "agreement": {"margin": 0.05, "all methods": {"on_each_member's_sign": {"agree": 2, "disagree": 0, "too_close_to_tell": 1}, "on_each_pair's_order": {"agree": 3, "disagree": 0}}, "PBEsol against r²SCAN+rVV10": {"on_each_member's_sign": {"agree": 2, "disagree": 0, "too_close_to_tell": 1}, "on_each_pair's_order": {"agree": 3, "disagree": 0}, "mean_difference": 0.01, "mean_absolute_difference_as_percent_of_the_mean_size": 10.6, "mean_absolute_difference_in_changes_between_members_as_percent_of_their_mean_size": 7.8}, "LDA against r²SCAN+rVV10": {"on_each_member's_sign": {"agree": 2, "disagree": 0, "too_close_to_tell": 1}, "on_each_pair's_order": {"agree": 3, "disagree": 0}, "mean_difference": 0.0133, "mean_absolute_difference_as_percent_of_the_mean_size": 9.9, "mean_absolute_difference_in_changes_between_members_as_percent_of_their_mean_size": 7.1}, "RPBE against r²SCAN+rVV10": {"on_each_member's_sign": {"agree": 2, "disagree": 0, "too_close_to_tell": 1}, "on_each_pair's_order": {"agree": 3, "disagree": 0}, "mean_difference": 0.00667, "mean_absolute_difference_as_percent_of_the_mean_size": 9.9, "mean_absolute_difference_in_changes_between_members_as_percent_of_their_mean_size": 7.1}, "TASK against r²SCAN+rVV10": {"on_each_member's_sign": {"agree": 2, "disagree": 0, "too_close_to_tell": 1}, "on_each_pair's_order": {"agree": 3, "disagree": 0}, "mean_difference": 0.00333, "mean_absolute_difference_as_percent_of_the_mean_size": 7.7, "mean_absolute_difference_in_changes_between_members_as_percent_of_their_mean_size": 7.1}}}, {"quantity": "the energy polarised upwards less downwards, in J/m²", "methods_and_checks": ["Each is a shorted, periodic stack at 0 K, relaxed in r²SCAN+rVV10 in VASP from one domain, with interfaces that the learned potential PET-MAD proposed. The other methods are single points on that structure. The electrodes are strained onto the film, by amounts and in cells that can differ between members. An alloy is one ordered arrangement. A stack with an electrode of pure Fe, Co or Ni has collinear spin, and any other has no spin, even if it's magnetic. These energies have no measured values to be checked against. Faces of nearly the same energy can have very different barriers, and the search can miss a lower one. Between HfO₂, Hf₀.₅Zr₀.₅O₂ and ZrO₂ on one electrode, beyond the usual shift between those films, 30% of the barriers differed by over 0.25 eV (14% of their mean), and the worst by 2.5 eV, which can reverse the change on switching. So such a difference may come from the face that was found, and not from the film or electrode."], "members": [{"member": "Pt(111)", "note": "Its cell has 25 Å², with an electrode strained by up to 3%. It has doubts on a distorted electrode and the k-mesh.", "r²SCAN+rVV10": -1.33, "PBEsol": -0.94, "LDA": -1.2, "RPBE": -0.28}, {"member": "Ru(0001)", "note": "Its cell has 25 Å², with an electrode strained by up to 1%. It has doubts on the k-mesh.", "r²SCAN+rVV10": -1.78, "PBEsol": -1.46, "LDA": -1.53, "RPBE": -1.36}, {"member": "Ti-ended TiN(111)", "note": "Its cell has 25 Å², with an electrode strained by up to 4%. The film is reconstructed at the face that the polarisation points towards, which can move a barrier by several tenths of an eV. It has doubts on a distorted electrode and spin.", "r²SCAN+rVV10": -3.34, "PBEsol": -3.32, "LDA": -3.69, "RPBE": -2.53}], "agreement": {"margin": 0.03, "all methods": {"on_each_member's_sign": {"agree": 3, "disagree": 0}, "on_each_pair's_order": {"agree": 3, "disagree": 0}}, "PBEsol against r²SCAN+rVV10": {"on_each_member's_sign": {"agree": 3, "disagree": 0}, "on_each_pair's_order": {"agree": 3, "disagree": 0}, "mean_difference": 0.243, "mean_absolute_difference_as_percent_of_the_mean_size": 11.3, "mean_absolute_difference_in_changes_between_members_as_percent_of_their_mean_size": 18.4}, "LDA against r²SCAN+rVV10": {"on_each_member's_sign": {"agree": 3, "disagree": 0}, "on_each_pair's_order": {"agree": 3, "disagree": 0}, "mean_difference": 0.01, "mean_absolute_difference_as_percent_of_the_mean_size": 11.3, "mean_absolute_difference_in_changes_between_members_as_percent_of_their_mean_size": 29.9}, "RPBE against r²SCAN+rVV10": {"on_each_member's_sign": {"agree": 3, "disagree": 0}, "on_each_pair's_order": {"agree": 3, "disagree": 0}, "mean_difference": 0.76, "mean_absolute_difference_as_percent_of_the_mean_size": 35.3, "mean_absolute_difference_in_changes_between_members_as_percent_of_their_mean_size": 31.3}}}, {"quantity": "the energy of the change, with the film polarised upwards, in eV for each atom or OH added, removed or replaced, against the gases' molecules", "methods_and_checks": ["Each is a shorted, periodic stack at 0 K, relaxed in r²SCAN+rVV10 in VASP from one domain, with interfaces that the learned potential PET-MAD proposed. The other methods are single points on that structure. The electrodes are strained onto the film, by amounts and in cells that can differ between members. An alloy is one ordered arrangement. A stack with an electrode of pure Fe, Co or Ni has collinear spin, and any other has no spin, even if it's magnetic. These energies have no measured values to be checked against. Faces of nearly the same energy can have very different barriers, and the search can miss a lower one. Between HfO₂, Hf₀.₅Zr₀.₅O₂ and ZrO₂ on one electrode, beyond the usual shift between those films, 30% of the barriers differed by over 0.25 eV (14% of their mean), and the worst by 2.5 eV, which can reverse the change on switching. So such a difference may come from the face that was found, and not from the film or electrode."], "members": [{"member": "Pt(111)", "note": "Its cell has 25 Å², with an electrode strained by up to 3%. It has doubts on a distorted electrode and the k-mesh.", "r²SCAN+rVV10": 0.86, "PBEsol": 0.96, "LDA": 0.63, "RPBE": 1.35}, {"member": "Ru(0001)", "note": "Its cell has 25 Å², with an electrode strained by up to 1%. It has doubts on the k-mesh.", "r²SCAN+rVV10": -0.96, "PBEsol": -0.91, "LDA": -1.31, "RPBE": -0.24}, {"member": "Ti-ended TiN(111)", "note": "Its cell has 25 Å², with an electrode strained by up to 4%. The film is reconstructed at the face that the polarisation points towards, which can move a barrier by several tenths of an eV. It has doubts on a distorted electrode and spin.", "r²SCAN+rVV10": -2.84, "PBEsol": -2.43, "LDA": -2.82, "RPBE": -1.96}], "agreement": {"margin": 0.05, "all methods": {"on_each_member's_sign": {"agree": 3, "disagree": 0}, "on_each_pair's_order": {"agree": 3, "disagree": 0}}, "PBEsol against r²SCAN+rVV10": {"on_each_member's_sign": {"agree": 3, "disagree": 0}, "on_each_pair's_order": {"agree": 3, "disagree": 0}, "mean_difference": 0.187, "mean_absolute_difference_as_percent_of_the_mean_size": 12.0, "mean_absolute_difference_in_changes_between_members_as_percent_of_their_mean_size": 9.7}, "LDA against r²SCAN+rVV10": {"on_each_member's_sign": {"agree": 3, "disagree": 0}, "on_each_pair's_order": {"agree": 3, "disagree": 0}, "mean_difference": -0.187, "mean_absolute_difference_as_percent_of_the_mean_size": 12.9, "mean_absolute_difference_in_changes_between_members_as_percent_of_their_mean_size": 10.0}, "RPBE against r²SCAN+rVV10": {"on_each_member's_sign": {"agree": 3, "disagree": 0}, "on_each_pair's_order": {"agree": 3, "disagree": 0}, "mean_difference": 0.697, "mean_absolute_difference_as_percent_of_the_mean_size": 44.8, "mean_absolute_difference_in_changes_between_members_as_percent_of_their_mean_size": 10.5}}}, {"quantity": "the energy of the change, with the film polarised downwards, in eV for each atom or OH added, removed or replaced, against the gases' molecules", "methods_and_checks": ["Each is a shorted, periodic stack at 0 K, relaxed in r²SCAN+rVV10 in VASP from one domain, with interfaces that the learned potential PET-MAD proposed. The other methods are single points on that structure. The electrodes are strained onto the film, by amounts and in cells that can differ between members. An alloy is one ordered arrangement. A stack with an electrode of pure Fe, Co or Ni has collinear spin, and any other has no spin, even if it's magnetic. These energies have no measured values to be checked against. Faces of nearly the same energy can have very different barriers, and the search can miss a lower one. Between HfO₂, Hf₀.₅Zr₀.₅O₂ and ZrO₂ on one electrode, beyond the usual shift between those films, 30% of the barriers differed by over 0.25 eV (14% of their mean), and the worst by 2.5 eV, which can reverse the change on switching. So such a difference may come from the face that was found, and not from the film or electrode."], "members": [{"member": "Pt(111)", "note": "Its cell has 25 Å², with an electrode strained by up to 3%. It has doubts on a distorted electrode and the k-mesh.", "r²SCAN+rVV10": 1.9, "PBEsol": 1.69, "LDA": 1.57, "RPBE": 1.57}, {"member": "Ru(0001)", "note": "Its cell has 25 Å², with an electrode strained by up to 1%. It has doubts on the k-mesh.", "r²SCAN+rVV10": 0.42, "PBEsol": 0.23, "LDA": -0.12, "RPBE": 0.82}, {"member": "Ti-ended TiN(111)", "note": "Its cell has 25 Å², with an electrode strained by up to 4%. The film is reconstructed at the face that the polarisation points towards, which can move a barrier by several tenths of an eV. It has doubts on a distorted electrode and spin.", "r²SCAN+rVV10": -0.24, "PBEsol": 0.15, "LDA": 0.06, "RPBE": 0.01}], "agreement": {"margin": 0.05, "all methods": {"on_each_member's_sign": {"agree": 1, "disagree": 2}, "on_each_pair's_order": {"agree": 2, "disagree": 1}}, "PBEsol against r²SCAN+rVV10": {"on_each_member's_sign": {"agree": 2, "disagree": 1}, "on_each_pair's_order": {"agree": 3, "disagree": 0}, "mean_difference": -0.00333, "mean_absolute_difference_as_percent_of_the_mean_size": 30.9, "mean_absolute_difference_in_changes_between_members_as_percent_of_their_mean_size": 28.0}, "LDA against r²SCAN+rVV10": {"on_each_member's_sign": {"agree": 1, "disagree": 2}, "on_each_pair's_order": {"agree": 2, "disagree": 1}, "mean_difference": -0.19, "mean_absolute_difference_as_percent_of_the_mean_size": 45.7, "mean_absolute_difference_in_changes_between_members_as_percent_of_their_mean_size": 39.3}, "RPBE against r²SCAN+rVV10": {"on_each_member's_sign": {"agree": 2, "disagree": 0, "too_close_to_tell": 1}, "on_each_pair's_order": {"agree": 3, "disagree": 0}, "mean_difference": 0.107, "mean_absolute_difference_as_percent_of_the_mean_size": 38.3, "mean_absolute_difference_in_changes_between_members_as_percent_of_their_mean_size": 34.1}}}]}